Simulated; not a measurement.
{"formula": "Ra2GdNpO6", "space_group": "Fm-3m", "property": "Mössbauer parameters", "of": {"nucleus": "155Gd"}, "method": {"name": "r²SCAN", "program": "dft", "known_error": "In our tests its isomer shifts missed 17 measured ones by 0.02 mm/s on average, of a range of 0.7."}, "notes": ["The parameters are for atoms at rest. Velocities are for the γ ray of 86.5 keV. They are calculated without the U, on the structure and in the magnetic order that r²SCAN+U gave. The coupling is eQVzz, for the ground level's tabulated quadrupole moment Q of +1270 mb (Stone, IAEA, INDC(NDS)-0833, 2021).", "The isomer shift is against a source in SmPd₃, from the density at the nucleus by a straight line that is fitted to the measured shifts of 17 sites. Thirteen of those sites are in closely related silicides, and none is in an oxide. In our tests on three metals, Vzz was 0.4 to 1.6 times the measured one.", "Spin–orbit coupling is left out, which can move the gradients at and beside Gd and Np. In our tests it moved some heavy elements' by next to nothing, and Bi's in Bi₂Se₃ by over half.", "The gradients are those of the magnetic state, whose order, uneven filling of the orbitals or slight distortion can give a site a gradient or an asymmetry that the structure's symmetry forbids.", "The remaining notes are on the crystal's structure and ground state.", "Nearly all the compounds of Ra from which the hull is built are copies of like elements' compounds, so a missing competing phase is likelier than usual.", "The ground state's moments on neptunium are the spins alone, without the orbital moments that spin–orbit coupling brings. The real moments on neptunium, and their order, may be quite different, or they may vanish.", "With spin–orbit coupling a gap in r²SCAN+U is usually too narrow, so it needn't be nearer the real one than the gap without.", "r²SCAN+U can choose the wrong magnetic order, or give one to a crystal that really has none."], "caution": "The crystal's structure or ground state is in some doubt; see the notes after the results.", "structure": {"cell": {"a": 8.851}, "sites": [["Ra", "8c", 0.25, 0.25, 0.25], ["Gd", "4a", 0, 0, 0], ["Np", "4b", 0.5, 0.5, 0.5], ["O", "24e", 0.2576, 0, 0]], "relaxed_in": "r²SCAN+U (U = 1 eV on Np)", "starting_structure": "a guess, made by putting other elements into another crystal's structure, with its cell estimated from like compounds, by learned potentials and a fit to DFT's volumes"}, "values": {"sites": {"Gd": {"isomer_shift_mm_per_s": 0.44, "quadrupole_coupling_mm_per_s": 0.56, "Vzz_1e21_V_per_m2": 1.26, "asymmetry": 0, "Vzz_axis": "along ⟨111⟩"}}}, "ground_state": {"method": "r²SCAN+U", "program": "dft", "energy_above_hull_meV_per_atom": 0, "magnetic_order": "ferromagnetic", "kind_of_order_is_decided_in_this_method": false}, "notes_on_the_results": {"notes": ["No hyperfine field is given, since in our tests at Eu and Gd its contact part was 3 to 8 times the whole measured field.", "The structure's symmetry would allow no gradient at Gd, but the ordered orbitals break that symmetry.", "The remaining notes are on the crystal's structure and ground state.", "The magnetic order is undecided, since the lowest states are too close to rank with confidence.", "The gap depends on the order: in r²SCAN+U and on the same k-points, another state, with opposed spins and no net moment, has a gap that is 0.21 eV wider.", "An order of the f orbitals strains the crystal by up to 0.3% and shifts atoms by up to 0.01 Å, which is averaged out in the structure that is given.", "The electrons with a U may settle in several states, and this is the lowest that a search found in this cell."]}, "run_times": {"this_property": ["r²SCAN single point, 2 runs (10 atoms, spin-polarised): 31 s (4×4×4 k-mesh) and 67 s (6×6×6 k-mesh) on 4 vCPUs (Intel Xeon).", "r²SCAN single point with electric field gradients (10 atoms, 6×6×6 k-mesh, spin-polarised): 73 s on 4 vCPUs (Intel Xeon).", "Together these used 11 vCPU-minutes."]}}